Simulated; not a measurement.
{"film": "amorphous InGaZnO₄ (cooled at 3 K/ps)", "defect": "an oxygen vacancy", "series": "Oxygen vacancies in amorphous InGaZnO₄ (cooled at 3 K/ps), from site to site", "method": "Plane-wave PAW DFT in our DFT code, at the one k-point (¼, ¼, ¼) and at the film's own fixed lattice. r²SCAN found the structures, with the middle of a smooth cutoff at 330 eV in the searches and then at 540 eV. HSE06, DD-PBE0 and HISS are single points at those structures, at 510 eV. DD-PBE0 has 1/ε∞ = 0.275 of exact exchange, by the film's calculated ε∞, and HISS is a double range-separated hybrid. An even number of electrons was relaxed without spin, and then tested for a lower magnetic state in r²SCAN, but in the hybrids only at saddles with a narrow gap. \"HSE06, relaxed\" is no single point, but has each structure converged again in HSE06. At each charge DFT relaxed starting structures about the site, and for a full shell that stayed there a learned potential proposed more. The lowest form at the site was taken, which needn't be the lowest in the cell. Where hops were searched, it then settled, step by step, into any lower minimum that it reaches with its electrons kept, either over less than 0.2 eV or, if that minimum is no hop away, by a way no higher than its lowest hop. Values are for the settled form unless they say otherwise. A vacancy lies at that O site of the perfect film which is left over when all O are matched to those by the least movement, so it can move while trapped electrons stay on some of the same metals. An ionised one often settles at another site, and its main level then includes that move. Annealing, which wasn't done, would let an ionised one find lower sites and the glass close up further about it, and so raise its levels. A formation energy has the Fermi level at the conduction edge, counts O from ½O₂ and H from ½H₂ at rest, and has Kumagai and Oba's correction for a charge's images. A level (q/q′) is the Fermi level at which those charges tie. Levels are counted from the same method's conduction edge in the perfect cell, with its atoms at rest, so a negative one is in the gap and a positive one in the band. That edge is at Γ, from a 2×2×2 mesh. Electrons that spread over more than a quarter of the atoms are the band's, and give no value. Atoms' shares and charges, lengths and harmonic wavenumbers are r²SCAN's. A free energy adds the ideal gas and three modes for each atom that comes or goes, and no other change in the film's vibrations or edges. To see whether the glass itself had relaxed, each full shell's form was undone, with any missing O put back in the best of up to 25 holes. A form one hop away wasn't, and may include such a gain. It's the end of one of the lowest few hops, and others may end lower. In, Ga and Zn count as bonded to O within 2.65, 2.35 and 2.5 Å, and to H within 2.45, 2.2 and 2.25. A bond to O is broken or made if it passes that by 0.15 Å on both sides. Coordinates are in Å from the O, the vacant site, the H or the middle of two H.", "film's_making": "The film is modelled by 8 cubic, periodic and stoichiometric cells of 168 atoms, with no surface and no hydrogen of their own. A learned potential cooled each from a melt, at 3 K/ps from 1,900 to 700 K, at no pressure. r²SCAN relaxed the cells to zero pressure, though a cube keeps a shear stress of about 1 GPa, and aged them: it put a vacancy (neutral, and +2) or a proton at each O, or a hydride beside each metal atom, relaxed, undid that and relaxed again, and kept any form that was over 0.04 eV lower with no O–O or metal–metal bond. A wider search can still find lower ones. A sputtered or ALD film isn't made so, and its structure may differ.", "known_errors": "At 34 sites r²SCAN's search was repeated with twice the effort and another seed. Of their 60 forms, 49 kept their energy within 0.05 eV. Seven came out lower, by up to 0.4 eV (about 30% of r²SCAN's gap), and four higher, by up to 0.75. Forms in five compositions were relaxed again in cells eight times as large, in r²SCAN at the lower cutoff and with no new search. Some bare vacancies then gave their electrons to the band, and fell by 0.4 to 1.5 eV (30% of r²SCAN's gap or more), so the small cell can hold forms that a film wouldn't. They were all three neutral ones whose filled level lay within 0.3 eV of the conduction edge, three of 13 from there to 0.7, and seven of nine at +1 within 0.6, but none of 13 deeper forms. With electrons kept at the defect, 39 levels moved by 0.05 eV (root mean square; 4% of that gap), and 81 formation energies by 0.06, but 20 others, in which more than five atoms move over 0.5 Å, by 0.18 (15%). At the same structures, 16 r²SCAN levels differed in VASP by 0.04 eV, and 40 formation energies by 0.07 (root mean squares; 3 and 5% of the gap). From each method's conduction edge, 29 levels lay on average 0.57 eV higher in r²SCAN than in the RPA with G₀W₀'s edge, and 0.40 higher in HSE06 (19 and 14% of G₀W₀'s gap). DD-PBE0's and HISS's differed from the RPA's by 2 and 5% of it (root mean squares), though their gaps are 17% wider. Where the ionised vacancy barely stays at its site, how far it settles depends on the search. ", "lab_check": "We found no measured thermodynamic level or formation energy of this defect in an amorphous film, so those and their trends with composition are unchecked. In crystalline ZnO, each method makes the vacancy deep, with no stable +1 charge, as is observed. Its filled level's depth there was 32% (1.0 eV) less than its absorption peak's energy in HSE06, which misses our bar of 0.8 eV, and 9 to 11% less in DD-PBE0 and HISS. With no bar set, 53 neutral vacancies' filled levels in amorphous InGaZnO₄ were compared with the mean optical depths of states in two sorts of transistor, which were put down to vacancies only by comparison with DFT. On average HSE06's were 17 and 31% too shallow, DD-PBE0's 36 and 13% too deep, and HISS's within 15%. HSE06's gap of amorphous InGaZnO₄ is 21% under measured ones, and DD-PBE0's and HISS's are 8 to 9% over.", "cell": {"atoms": "In24 Ga24 Zn24 O96", "side_Å": 12.9, "film's_density_g/cm³": 5.88}, "site": "cell 7, site 81 (InGaZn2), an O that was chosen at random, apart from its cell's others", "that_O_in_the_perfect_film": {"its_metals_(and_how_many_O_each_has)": "Ga at 1.85 Å (4 O), Zn at 1.99 Å (4 O), Zn at 2.00 Å (4 O), In at 2.35 Å (5 O)", "Bader_charge_e": -1.3, "electron's_potential_energy_over_the_mean_at_O_eV": -0.25, "atoms_within_3.5_Å_xyz": "O 0.00 0.00 0.00; Ga -0.65 -1.08 -1.36; Zn -1.26 0.20 1.53; Zn 0.67 1.88 -0.18; In 1.13 -1.68 1.19; O 0.42 -2.59 -0.75; O -0.72 -1.58 2.16; O -0.05 -0.36 -2.97; O -0.95 2.86 0.20; O 2.05 2.07 1.25; O -2.50 -1.18 -1.60; O 1.52 2.11 -1.91; O 2.94 -0.84 1.41; O -3.24 0.26 1.19; O -1.28 1.77 2.70"}, "cell's_gap_eV": {"r²SCAN": 1.55, "HSE06": 2.64, "DD-PBE0": 3.58, "HISS": 3.56, "HSE06, relaxed": 2.7}, "calculated_static_permittivity_in_the_correction": 12.8, "charges": [{"charge": "+2", "starting_structures": "28, of which 1 went to another place or bonding", "film's_change": {"furthest_move": "O by 1.73 Å", "move_over_0.5_Å": "11 O, 5 Ga and 1 Zn", "bonds_broken": "1 In–O, 5 Ga–O and 2 Zn–O", "bonds_made": "1 In–O, 5 Ga–O and 5 Zn–O"}, "atoms_within_3.5_Å_xyz": "O 1.44 0.44 1.16; Zn -1.37 0.52 1.46; In 1.08 -1.63 1.02; O -0.86 -1.32 1.62; Zn 0.93 2.09 0.03; O -0.96 2.27 0.40; Ga -0.92 -1.66 -1.84; O 0.42 -2.53 -0.84; O -0.14 -0.36 -2.96; O 1.51 2.07 -1.79; O -2.65 -1.23 -1.45", "formation_energy_eV": {"r²SCAN": 3.57, "HSE06": 3.81, "DD-PBE0": 4.66, "HISS": 4.9, "HSE06, relaxed": 3.84}, "of_which_the_images'_correction_in_r²SCAN_eV": 0.37, "a_lower_form_one_hop_away": {"hop": "the vacancy moves", "barrier_in_r²SCAN_eV": 0.76, "formation_energy_eV": {"r²SCAN": 2.74, "HSE06": 2.88, "DD-PBE0": 3.71, "HISS": 3.83, "HSE06, relaxed": 2.95}}}, {"charge": "+1", "starting_structures": "6, of which 3 gave electrons to the conduction band", "trapped_electrons": {"of_the_highest_filled_level": "Ga with 3 O has 30% (and gains 0.47 e), Zn with 4 O has 9% (and gains 0.07 e)", "closest_of_those_metals": "Ga–Zn at 3.06 Å, against 3.22 in the perfect film"}, "film's_change": {"furthest_move": "Zn by 0.79 Å", "move_over_0.5_Å": "1 Zn", "bonds_made": "2 Zn–O"}, "trapped_electrons'_Kohn–Sham_level_eV": {"r²SCAN": -0.59, "HSE06": -1.09, "DD-PBE0": -1.93, "HISS": -1.61, "HSE06, relaxed": -1.14}, "formation_energy_eV": {"r²SCAN": 4.39, "HSE06": 4.48, "DD-PBE0": 4.94, "HISS": 5.29, "HSE06, relaxed": 4.52}, "of_which_the_images'_correction_in_r²SCAN_eV": 0.12}, {"charge": "0", "starting_structures": "33, of which 6 gave electrons to the conduction band", "trapped_electrons": {"of_the_highest_filled_level": "Ga with 2 O has 27% (and gains 0.90 e), Zn with 3 O has 14% (and gains 0.26 e)", "closest_of_those_metals": "Ga–Zn at 2.49 Å, against 3.22 in the perfect film"}, "film's_change": {"furthest_move": "Ga by 0.94 Å", "move_over_0.5_Å": "1 Ga and 1 Zn", "bonds_broken": "1 Ga–O", "bonds_made": "1 Zn–O"}, "atoms_within_3.5_Å_xyz": "Ga -1.09 -0.23 -1.26; Zn -1.24 0.28 1.17; In 1.17 -1.86 1.32; O -0.72 -1.41 2.04; Zn 0.82 2.69 -0.23; O 0.65 -2.72 -0.53; O -0.23 -0.13 -2.93; O -1.01 2.90 0.21; O 2.05 2.08 1.24; O 2.89 -0.84 1.31; O 1.54 2.21 -1.91; O -1.27 1.71 2.61; O -2.71 -1.08 -1.72", "trapped_electrons'_Kohn–Sham_level_eV": {"r²SCAN": -1.04, "HSE06": -1.75, "DD-PBE0": -2.62, "HISS": -2.36, "HSE06, relaxed": -1.76}, "formation_energy_eV": {"r²SCAN": 4.1, "HSE06": 3.89, "DD-PBE0": 3.93, "HISS": 4.25, "HSE06, relaxed": 3.9}, "a_lower_form_one_hop_away": {"hop": "the vacancy moves", "barrier_in_r²SCAN_eV": 1.56, "formation_energy_eV": {"r²SCAN": 2.57, "HSE06": 2.36, "DD-PBE0": 2.4, "HISS": 2.68, "HSE06, relaxed": 2.38}}}], "level_(+2/0)_from_the_conduction_edge_eV": {"r²SCAN": 0.26, "HSE06": 0.04, "DD-PBE0": -0.37, "HISS": -0.32, "HSE06, relaxed": 0.03}, "that_level_with_the_lower_forms_one_hop_away_eV": {"r²SCAN": -0.09, "HSE06": -0.26, "DD-PBE0": -0.65, "HISS": -0.57, "HSE06, relaxed": -0.28}, "stable_charge_at_the_conduction_edge,_before_any_hop": {"r²SCAN": "+2", "HSE06": "+2", "DD-PBE0": "0", "HISS": "0", "HSE06, relaxed": "+2"}, "those_methods_agree_on_it": false, "levels_with_every_charge_at_the_chosen_site_eV": {"(+2/+1)": {"r²SCAN": 0.82, "HSE06": 0.67, "DD-PBE0": 0.28, "HISS": 0.39, "HSE06, relaxed": 0.67}, "(+1/0)": {"r²SCAN": -0.3, "HSE06": -0.59, "DD-PBE0": -1.01, "HISS": -1.03, "HSE06, relaxed": -0.62}}, "correlation_energy_U_there,_the_second_electron's_level_less_the_first's_eV": {"r²SCAN": -1.12, "HSE06": -1.26, "DD-PBE0": -1.28, "HISS": -1.42, "HSE06, relaxed": -1.29}, "notes": ["At charge +2, the film doesn't go back once the defect is undone, but in r²SCAN stays 0.65 eV over where it began.", "At charge +1, in r²SCAN, the highest filled level lies over the conduction edge or within 0.6 eV of it, so in a larger cell the band may take its electrons.", "In r²SCAN, HSE06 and relaxed HSE06, the other charge is the stable one after that hop."], "note_on_the_runs": "A run of rough relaxations has up to four, with the time of all and the steps of the longest.", "run_times": ["rough r²SCAN relaxations of a search, in our DFT code, 40 runs (167 to 168 atoms): 69 to 848 s each on 8 vCPUs (AMD EPYC, Intel Xeon).", "relaxations with a learned potential, and not DFT, 2 runs (167 atoms): 7 to 15 s each on one shared H100.", "r²SCAN relaxation and single point, in our DFT code, 5 runs (167 to 168 atoms): 175 to 721 s each on 8 vCPUs (AMD EPYC, Intel Xeon).", "single points in HSE06, DD-PBE0, HISS, with the search for lower states, in our DFT code, 2 runs (167 atoms): 41 to 153 s each on one H100.", "HSE06 relaxation and single point, in our DFT code, 3 runs (167 to 168 atoms): 28 to 33 s each on one H200.", "rough r²SCAN relaxations of a search, in our DFT code, 4 runs (167 atoms): 221 to 1,245 s each on 4 vCPUs (AMD EPYC, Intel Xeon).", "HSE06 relaxation and single point, in our DFT code (167 atoms): 62 s on one H100.", "single points in HSE06, DD-PBE0, HISS, with the search for lower states, in our DFT code, 2 runs (167 to 168 atoms): 37 to 48 s each on one H200.", "the molecule O₂ in each method, in our DFT code (2 atoms): 256 s on 8 vCPUs (AMD EPYC).", "r²SCAN force constants by finite differences, in our DFT code (168 atoms): 211 s on 8 vCPUs (AMD EPYC).", "single points in r²SCAN, HSE06, DD-PBE0, HISS, with the search for lower states, in our DFT code (168 atoms): 124 s on one H200.", "single points in HSE06, with the search for lower states, in our DFT code (168 atoms): 36 s on one H200."]}